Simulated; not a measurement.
{"formula": "C12H16Cl2O2", "space_group": "P2_1/c", "property": "orbital make-up of the electronic states", "method": {"name": "r²SCAN+rVV10, with Löwdin's projections of the states", "program": "our DFT code", "known_error": "In our tests on 61 crystals, our DFT code and VASP agreed within 0.05 eV on a centre and 1 point on a share nine times in ten, but another choice of orbitals often changes a share by 10 to 60% of itself, and typically moves a centre by 0.1 eV, or by 0.3 for an early metal's d and 0.7 for a metal's p."}, "notes": ["Our DFT code projects the states on free atoms' orbitals, made orthogonal by Löwdin's method, and our own script averages over energy, so counts and shares are approximate.", "A shell's centre is the mean energy of the middle 80% of its filled states, over all its element's atoms, and its marks are the means around their 10% and 90% points. Its count includes its share of the bonds, so a formally empty shell has one too.", "What a shell has below the lowest energy that is counted, as in the 2s bands of N, O and F, is left out, so its count can be short.", "Energies are from the valence-band top, and states are counted down to −12 eV. A shell may have gaps between its marks, so its centre is a mean and needn't be a level. Weight in a distant band can pull a mark far out, and the centre too.", "The shares of the highest filled and the lowest empty state are means over any states that are degenerate with them. Those within 0.3 eV can differ, since a flatter band nearby can outweigh that state.", "The rest of the states lies in shells that aren't named, such as most elements' outer s, or in no orbital, as between the atoms.", "The remaining notes are on the crystal's structure and ground state.", "In a crystal of molecules, the gap in r²SCAN+rVV10 was typically 35 to 45% narrower than by G₀W₀ in our tests."], "values": {"filled_shells": {"C 2p": {"electrons_per_atom": 2.8, "centre_eV": -5.54, "lower_mark_eV": -9.3, "upper_mark_eV": -2.0}, "H 1s": {"electrons_per_atom": 0.7, "centre_eV": -5.87, "lower_mark_eV": -10.0, "upper_mark_eV": -2.9}, "O 2p": {"electrons_per_atom": 4.3, "centre_eV": -4.92, "lower_mark_eV": -9.1, "upper_mark_eV": -1.4}, "Cl 3p": {"electrons_per_atom": 5.1, "centre_eV": -3.31, "lower_mark_eV": -6.3, "upper_mark_eV": -2.3}}, "shares_within_0.3_eV_of_the_valence_band_top_percent": {"C 2p": 60, "O 2p": 35, "H 1s": 4, "the rest": 1}, "shares_within_0.3_eV_of_the_conduction_band_bottom_percent": {"C 2p": 87, "H 1s": 2, "Cl 3p": 1, "the rest": 9}, "shares_of_the_highest_filled_state_percent": {"C 2p": 62, "O 2p": 33, "H 1s": 3, "the rest": 1}, "shares_of_the_lowest_empty_state_percent": {"C 2p": 86, "H 1s": 3, "Cl 3p": 2, "the rest": 10}}, "structure": {"cell": {"a": 4.908, "b": 8.159, "c": 15.073, "beta": 94.56}, "sites": [["C", "4e", 0.0113, 0.2036, 0.4369], ["C", "4e", 0.0249, 0.5498, 0.2096], ["C", "4e", 0.1606, 0.1218, 0.3652], ["C", "4e", 0.3143, 0.6101, 0.4574], ["C", "4e", 0.3252, 0.591, 0.5498], ["C", "4e", 0.4892, 0.519, 0.4087], ["H", "4e", 0.0868, -0.0043, 0.2382], ["H", "4e", 0.1119, 0.6147, 0.0291], ["H", "4e", 0.1571, 0.2396, 0.9864], ["H", "4e", 0.1687, 0.6407, 0.2381], ["H", "4e", 0.1697, 0.6927, 0.4228], ["H", "4e", 0.2911, 0.2118, 0.3353], ["H", "4e", 0.296, 0.0276, 0.3957], ["H", "4e", 0.4821, 0.5309, 0.3369], ["O", "4e", 0.1655, 0.6748, 0.6042], ["Cl", "4e", 0.2327, 0.1155, 0.67]], "relaxed_in": "r²SCAN+rVV10", "starting_structure": "a measured one from the Crystallography Open Database"}, "ground_state": {"method": "r²SCAN+rVV10", "program": "our DFT code", "energy_above_hull_meV_per_atom": 174, "magnetic_order": "none"}, "run_times": {"this_property": ["Our DFT code, r²SCAN+rVV10 single point with density of states (64 atoms, 45 k-points, 336-point k-mesh for the density of states): 71 s on 16 vCPUs (AMD EPYC)."]}}